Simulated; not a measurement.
{"formula": "LaSc2P3", "space_group": "P-3m1", "property": "plasma frequency and Fermi velocity", "method": {"name": "r²SCAN", "program": "The DFT code and BoltzTraP2 26.3.1", "known_error": "In our tests on 28 metals, its plasma frequencies missed the measured ones by 13% in the median and were mostly too high, most of all in the magnets Fe and FeSn, at 1.7 and 2.6 times the measured."}, "notes": ["BoltzTraP2 interpolated the bands from 204 irreducible k-points. The sums over the Fermi surface are at 300 K, without spin–orbit coupling. The plasma frequency is Drude's, unscreened. All electrons are taken to have one mean free path λ, which isn't calculated. Correlations that make electrons heavier are left out."], "structure": {"cell": {"a": 3.944, "c": 9.639}, "sites": [["La", "1a", 0, 0, 0], ["Sc", "2d", "1/3", "2/3", 0.3465], ["P", "1b", 0, 0, 0.5], ["P", "2d", "1/3", "2/3", 0.8063]], "relaxed_in": "r²SCAN", "starting_structure": "a calculated one from the Open Quantum Materials Database"}, "values": {"plasma_frequency_eV": 2.0, "rms_fermi_velocity_1e5_m_per_s": 5.76, "resistivity_times_mean_free_path_1e-16_ohm_m2": 71.6, "lowest_plasma_frequency_eV": 1.99, "highest_plasma_frequency_eV": 2.04, "resistivity_times_mean_free_path_along_best_axis_1e-16_ohm_m2": 69.6, "resistivity_times_mean_free_path_along_worst_axis_1e-16_ohm_m2": 72.7}, "ground_state": {"method": "r²SCAN", "program": "dft", "energy_above_hull_meV_per_atom": 69, "magnetic_order": "none"}, "notes_on_the_results": {"notes": ["The plasma frequency is 1.99 eV in the ab plane and 2.04 along c, with a root mean square of 2.00. On their own k-mesh, these sums have 0.10 states per eV and atom at the Fermi level.", "The resistivity times λ is 72.7 × 10⁻¹⁶ Ω m² in the ab plane and 69.6 along c, with a harmonic mean of 71.6."]}, "run_times": {"this_property": ["r²SCAN single point with band energies, 2 runs (6 atoms, 400 k-points): 14 s (bands at 69 k-points) and 17 s (bands at 204 k-points) on 4 vCPUs (Intel Xeon).", "r²SCAN single point with band energies (6 atoms, 400 k-points, bands at 320 k-points): 7 s on 16 vCPUs (AMD EPYC).", "BoltzTraP2, band interpolation and Boltzmann transport, 2 runs (6 atoms, 4 bands): 6 s (69 irreducible k-points) and 6 s (204 irreducible k-points) on 4 vCPUs (AMD EPYC).", "Together these used 4.7 vCPU-minutes."]}}